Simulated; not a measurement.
{"formula": "CsVPS5", "space_group": "P-1", "property": "band gap and magnetic moments under pressure", "method": {"name": "r²SCAN+rVV10, from cells of slightly less and more volume with the shape and atoms relaxed, at 0 K", "program": "dft", "known_error": "In our tests of r²SCAN on nine mostly stiff crystals without moments, the gap's dE/d ln V was on average 1.0 eV from the measured one and its dE/dP 7 meV per GPa, though a soft crystal's error per GPa can be many times that, and those tests say nothing of a magnet's slopes."}, "notes": ["The remaining notes are on the crystal's structure and ground state.", "r²SCAN+rVV10 can choose the wrong magnetic order, or give one to a crystal that really has none."], "caution": "Some of these results are doubtful; see the notes after them.", "values": {"gap_slope_with_pressure_meV_per_GPa": -27.5, "gap_slope_with_log_volume_eV": 0.22, "least_direct_gap_slope_with_log_volume_eV": 0.36, "log_moment_slope_with_log_volume": 0.09, "hydrostatic_bulk_modulus_GPa": 8.1}, "structure": {"cell": {"a": 6.985, "b": 6.84, "c": 9.088, "alpha": 100.77, "beta": 104.6, "gamma": 92.54}, "sites": [["Cs", "2i", 0.1853, 0.2369, 0.5019], ["V", "2i", 0.2114, 0.9996, 0.0007], ["P", "2i", 0.4019, 0.7901, 0.7314], ["S", "2i", 0.0333, 0.8445, 0.1256], ["S", "2i", 0.193, 0.6824, 0.828], ["S", "2i", 0.3195, 0.7373, 0.5014], ["S", "2i", 0.3346, 0.3159, 0.1715], ["S", "2i", 0.452, 0.089, 0.8408]], "relaxed_in": "r²SCAN+rVV10", "starting_structure": "a guess, made by putting other elements into another crystal's structure, and relaxing or resizing it with learned potentials"}, "ground_state": {"method": "r²SCAN+rVV10", "program": "dft", "energy_above_hull_meV_per_atom": 7, "band_gap_eV": 0.21, "magnetic_order": "ferromagnetic", "kind_of_order_is_decided_in_this_method": false}, "notes_on_the_results": {"notes": ["With 1% less and more volume (steps of 0.01 in ln V), and the shape and atoms relaxed, in the same magnetic order, the pressure changes by +0.09 and −0.07 GPa, which is a bulk modulus of 8.1 GPa. Each 1% of volume changes a by 0.05%, b by 0.79% and c by 0.46%, and the angles too.", "The r²SCAN+rVV10 gap changes by −2 meV when squeezed and by +2 meV when stretched, so dE/d ln V is 0.22 eV and dE/dP is −27.5 meV per GPa.", "The least direct gap changes by −3 meV when squeezed and by +4 meV when stretched, so its dE/d ln V is 0.36 eV and its dE/dP is −44.3 meV per GPa.", "The integral of the spin density's size, which is 0.22 μB per atom, changes by −0.09% when squeezed and by +0.09% when stretched, so d ln m/d ln V is 0.09. The net moment doesn't change.", "A slope of under 1 eV in the volume is within the method's error, so even its sign is unsure.", "The remaining notes are on the crystal's structure and ground state.", "The crystal's relaxation moved far from the starting structure.", "The magnetic order is undecided, since the lowest states are too close to rank with confidence.", "Calculated moments can open a gap as narrow as this crystal's in one that is really a metal, as r²SCAN's do in TaSe₂, though a real gap may also be wider."]}, "run_times": {"this_property": ["r²SCAN+rVV10 relaxation in a fixed cell, 11 runs (16 atoms, 112 k-points, spin-polarised): from 44 s (1 step) to 4.0 min (7 steps) on 16 vCPUs (Intel Xeon), summing to 20 min.", "r²SCAN+rVV10 single point with band energies, 3 runs (16 atoms, 112 k-points, bands at 196 k-points, spin-polarised): 67 s to 1.8 min each on 16 vCPUs (Intel Xeon), summing to 4.2 min.", "Together these used 6.5 vCPU-hours."]}}